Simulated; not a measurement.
{"formula": "Ti3OCl7", "space_group": "Cm", "property": "relaxed structure and formation energy", "method": {"name": "r²SCAN+U+rVV10 (U = 1.4 eV on Ti)", "program": "dft", "known_error": "On oxides and halides with a U in our tests, it missed measured formation enthalpies by 0.03 eV per atom and volumes by 2% on average. Its competing phases and elements may have used any of our builds. Put on one zero, their energies agreed within 0.13 meV per atom in nine of ten, but about one magnetic run in fifty ended in another state."}, "notes": ["A learned potential took the relaxation's first steps, and DFT finished it. No distortion of lower symmetry was looked for, except any that an order of spins or orbitals brings, so the crystal may be unstable against one.", "The hull is built from a list of measured and predicted phases of these elements, in the same method. Most of those were relaxed by a learned potential and then loosely by DFT, which in a few left the potential's cell as it was.", "The energies of the metals with a U, and of O₂, F₂ and Cl₂, each have a shift that is fitted to measured formation enthalpies.", "A label such as Ti1 counts that element's sites, in the structure's order.", "The formation energy is relative to Ti's fitted energy, O₂'s fitted energy and Cl₂'s fitted energy.", "Our list of phases has no other structure of this formula, so none was compared.", "Its gap is called direct or indirect in the zone of the magnetic cell, which is twice as large as the crystal's primitive cell and folds its bands.", "In our tests on five chlorides and bromides, the gap in r²SCAN with a U was up to 1.5 eV too narrow.", "r²SCAN+U+rVV10 can choose the wrong magnetic order, or give one to a crystal that really has none.", "A U can give moments to a compound with one d electron that really has none, as it does the metal SrVO₃, and VO₂, whose ions really pair.", "With a U, an order of the d orbitals can distort a crystal far more than it really does."], "caution": "Some of these results are doubtful; see the notes after them.", "values": {"formation_energy_eV_per_atom": -2.056, "energy_above_hull_meV_per_atom": 49, "band_gap_eV": 1.58, "gap_is_direct": true, "least_direct_gap_eV": 1.58, "density_g_per_cm3": 2.82, "volume_Å3_per_atom": 21.81, "magnetic_order": "antiferromagnetic", "kind_of_order_is_decided_in_this_method": true, "net_moment_μB_per_formula_unit": 0.0, "dimensions_of_bonding": 2, "is_polar": true, "nearest_neighbours_Å": {"Ti–O": 1.91, "Ti–Cl": 2.41}, "neighbours": {"Ti1 and Ti2": "1 O at 1.91 to 2.08 Å and 5 Cl at 2.41 to 2.59 Å [TiOCl₅ octahedron, angles 83 to 107°]", "O": "3 Ti (2 at 1.91 and 1 at 2.08 Å)", "Cl1, Cl2, Cl4 and Cl5": "2 Ti at 2.41 to 2.49 Å (80 to 100° apart)", "Cl3": "3 Ti (1 at 2.53 and 2 at 2.59 Å)"}, "shortest_distances_of_other_pairs_Å": {"Ti–Ti": 3.15}, "lowest_mixture_of_other_formulas": [{"formula": "TiCl3", "space_group": "P-1", "share_of_atoms": 0.727, "formation_energy_eV_per_atom": -1.898, "structure_is_from": "the Materials Project"}, {"formula": "TiOCl", "space_group": "Pmmn", "share_of_atoms": 0.273, "formation_energy_eV_per_atom": -2.658, "structure_is_from": "the Materials Project"}], "energy_above_that_mixture_meV_per_atom": 49}, "structure": {"cell": {"a": 12.005, "b": 6.916, "c": 5.778, "beta": 90.48}, "sites": [["Ti", "2a", 0, 0, 0], ["Ti", "4b", 0.2332, 0.2275, 0.9909], ["O", "2a", 0.1618, 0, 0.8744], ["Cl", "2a", 0.3248, 0, 0.2545], ["Cl", "2a", 0.6611, 0, 0.7623], ["Cl", "2a", 0.8232, 0, 0.2358], ["Cl", "4b", 0.0745, 0.2465, 0.2537], ["Cl", "4b", 0.4077, 0.2569, 0.7649]], "relaxed_in": "r²SCAN+U+rVV10 (U = 1.4 eV on Ti)", "before_relaxation": {"source": "a calculated one from the Alexandria database", "space_group": "P3m1", "cell": {"a": 6.862, "c": 6.522}, "sites": [["Ti", "3d", 0.1489, 0.8511, 0], ["O", "1a", 0, 0, 0.1321], ["Cl", "1b", "1/3", "2/3", 0.7871], ["Cl", "3d", 0.4977, 0.5023, 0.2003], ["Cl", "3d", 0.8365, 0.1635, 0.7661]]}}, "notes_on_the_results": {"notes": ["The crystal's relaxation began in space group P3m1 with 11 atoms in the primitive cell, and didn't keep that symmetry.", "Through its 1 O and 5 Cl, each Ti shares edges with 4 Ti.", "The strongest bonds, judged by their lengths, form layers, and the shortest contact between those is Cl–Cl at 3.57 Å.", "Occupations of the d shells' natural orbitals, out of 1 for each spin, with U = 1.4 eV on Ti: Ti2, majority 0.98, 0.26, 0.22, 0.12, 0.10 and minority 0.23, 0.21, 0.11, 0.09, 0.07; Ti1, majority 0.98, 0.27, 0.22, 0.13, 0.09 and minority 0.24, 0.20, 0.11, 0.08, 0.06.", "The electrons with a U may settle in several states, and this is the lowest that a search found in this cell. The orbitals with a U have less symmetry than the starting structure, and the atoms were free to follow."]}, "run_times": {"relaxation_and_ground_state": ["The learned potential PET-MAD, first guess at the structure, which DFT may not use (11 atoms): 14 s on 4 vCPUs (AMD EPYC).", "r²SCAN+U+rVV10 single point (11 atoms, 48 k-points, spin-polarised): 29 s on 4 vCPUs (AMD EPYC).", "r²SCAN+U+rVV10 search for the lowest filling of the orbitals, 2 runs (11 atoms, 18 k-points, spin-polarised, light settings): 2.4 to 4.0 min each on 4 vCPUs (AMD EPYC).", "r²SCAN+U+rVV10 search for the lowest filling of the orbitals (22 atoms, 12 k-points, spin-polarised, light settings): 14 s on 16 vCPUs (AMD EPYC).", "r²SCAN+U+rVV10 single point, 13 runs (11 atoms): from 6 s (48 k-points, light settings) to 30 s (48 k-points, spin-polarised) on 4 vCPUs (AMD EPYC), summing to 3.1 min.", "r²SCAN+U+rVV10 single point, 18 runs (spin-polarised, light settings): from 6 s (22 atoms, 12 k-points) to 36 s (22 atoms, 72 k-points) on 16 vCPUs (AMD EPYC), summing to 3.6 min.", "r²SCAN+U+rVV10 relaxation, 10 runs (spin-polarised): from 8 s (11 atoms, 48 k-points, 2 steps) to 56 s (22 atoms, 96 k-points, 2 steps) on 16 vCPUs (AMD EPYC), summing to 3.5 min.", "r²SCAN+U+rVV10 single point with band energies, 2 runs (22 atoms, 96 k-points, spin-polarised): 47 s (bands at 98 k-points) and 50 s (bands at 92 k-points) on 16 vCPUs (AMD EPYC).", "Together these used 3.1 vCPU-hours."]}}